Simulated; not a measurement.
{"material": "amorphous Mg₀.₈Sc₀.₂O₁.₁ on Si", "family": "amorphous insulators on silicon, germanium and other cubic channels", "design": {"channel": "Si", "host": "Mg", "guest": "Sc", "share": 0.2, "nitrogen": 0}, "what": "one periodic stack of amorphous Mg₀.₈Sc₀.₂O₁.₁ and Si(001), with two interfaces", "formula": "Mg56Sc14O93Si88", "method": "A stack is periodic, with two abrupt interfaces on Si(001), and has no native oxide, interlayer, hydrogen or fixed charge. The insulator has just enough extra anions to take the electrons of the faces' cut bonds. The insulator was melted and quenched between the faces by the learned potential PET-MAD, with every mass set to 25 u, under restraints that keep the channel whole, its back bonds free of anions, the anions apart and the film unpolarised. Then r²SCAN relaxed it for up to about eight steps at one k-point, with the channel's inner planes held, and lined up the two sides by the potentials at their atoms. The insulator's edges are medians over 6 cells of the glass alone, which PET-MAD quenched and r²SCAN relaxed. They are from PBE0 with 1/ε∞ of exact exchange, in one snapshot of PET-MAD's zero-point and 300 K vibrations. The channel's edges are HSE06's at r²SCAN's lattice, with the valence edge raised as spin–orbit coupling raises r²SCAN's. The code is our DFT code, but for the channel's lattice and spin–orbit shift and the glass's ε∞, which are VASP's.", "check_against_measurements": {"summary": "This method failed its check, against internal photoemission from one group on 12 channels and photoemission from seven groups on silicon. Between channels, a change in the insulator's conduction edge over the channel's valence edge was 0.68 eV off (root mean square), where 0.5 was allowed and predicting no change gives 0.70. A change of insulator was 0.69 eV off for electrons, against 0.64, and 0.87 for holes, against 0.92. Without silica, both were about twice as far off as predicting no change. Against internal photoemission, the conduction edges of insulators other than silica lay 0.5 eV too low on silicon, on average, and 0.5 eV too high on germanium. Barriers for holes were 0.7 eV too high on average, and Al₂O₃'s and HfO₂'s on silicon 0.9 to 2.3 eV too high. Nine of the alloy channels weren't compared, SiGe among them. The channel's gap, which the barrier for electrons subtracts, is unchecked, as are the density, the permittivity and the bonds.", "properties": {}}, "caveats": ["The potential feels no long-range field, and it sets where the ions near the interface end up, and so the interface's dipole. Melting eight pairs again in r²SCAN moved their mean barriers by up to 0.7 eV, and the standard errors leave that out.", "A stack has a gap if r²SCAN gives it over 0.3 eV at its one k-point. The others are averaged in, and the mean is unsound if they are the majority.", "By our own rule, a cell is partly crystallised if its cations' strongest Bragg peak is over half a perfect crystal's. Glassy ones have 0.15 to 0.4 of it, and some lie between.", "The hybrid's gaps of these glasses can miss those of real films by about 2 eV either way. Silica's is 9.9 eV against a measured 8.9 (Afanas'ev and Stesmans, 2000)."], "against_photoemission": "This very pair wasn't compared. In the check's MgO on Si, the insulator's conduction edge over the channel's valence edge is 0.80 eV below one group's measured value, and the barrier for holes is 0.31 eV above what follows from that group's gap of the insulator. This design may miss by another amount.", "this_stack": {"electron_barrier_ev": 2.231, "hole_barrier_ev": 2.479, "r2scan_gap_at_one_k_point_ev": 0.184}, "mean_of_all_stacks": {"electron_barrier_ev": 1.585, "hole_barrier_ev": 3.127, "percent_with_a_gap": 90.0}, "partly_crystallised": false, "strongest_bragg_peak_of_the_cations": 0.436, "mean_atom_of_the_channel_faces": {"bonds_to_insulator_anions": 1.875, "bonds_to_insulator_cations": 0.25, "bonds_along_the_face": 0.125, "share_with_under_four_bonds": 0.0}, "largest_force_left_ev_angstrom": 0.042, "quench_ps": 13.8, "structure_from_learned_potential": {"lattice_angstrom": [[10.88, 0.0, 0.0], [0.0, 10.88, 0.0], [0.0, 0.0, 31.792]], "sites_fractional": [["Si", 0.9566, 0.9599, 0.4246], ["Si", 0.267, 0.2647, 0.425], ["Si", 0.9752, 0.4807, 0.4276], ["Si", 0.263, 0.7584, 0.4261], ["Si", 0.4749, 0.9742, 0.4296], ["Si", 0.7635, 0.2675, 0.4325], ["Si", 0.4788, 0.4746, 0.4272], ["Si", 0.785, 0.7931, 0.424], ["Si", 0.1205, 0.374, 0.3848], ["Si", 0.3743, 0.1189, 0.3845], ["Si", 0.1191, 0.8706, 0.3852], ["Si", 0.3729, 0.618, 0.3839], ["Si", 0.6235, 0.3685, 0.3855], ["Si", 0.868, 0.124, 0.3866], ["Si", 0.6223, 0.8769, 0.3846], ["Si", 0.8717, 0.6269, 0.3852], ["Si", 0.9972, 0.2456, 0.3429], ["Si", 0.2453, 0.9977, 0.3425], ["Si", 0.9989, 0.7461, 0.3417], ["Si", 0.2453, 0.498, 0.3417], ["Si", 0.4997, 0.2455, 0.3423], ["Si", 0.7463, 0.002, 0.342], ["Si", 0.4997, 0.7467, 0.3425], ["Si", 0.7458, 0.4992, 0.343], ["Si", 0.125, 0.125, 0.2994], ["Si", 0.375, 0.375, 0.2994], ["Si", 0.125, 0.625, 0.2994], ["Si", 0.375, 0.875, 0.2994], ["Si", 0.625, 0.125, 0.2994], ["Si", 0.875, 0.375, 0.2994], ["Si", 0.625, 0.625, 0.2994], ["Si", 0.875, 0.875, 0.2994], ["Si", 0.0, 0.0, 0.2567], ["Si", 0.25, 0.25, 0.2567], ["Si", 0.0, 0.5, 0.2567], ["Si", 0.25, 0.75, 0.2567], ["Si", 0.5, 0.0, 0.2567], ["Si", 0.75, 0.25, 0.2567], ["Si", 0.5, 0.5, 0.2567], ["Si", 0.75, 0.75, 0.2567], ["Si", 0.125, 0.375, 0.2139], ["Si", 0.375, 0.125, 0.2139], ["Si", 0.125, 0.875, 0.2139], ["Si", 0.375, 0.625, 0.2139], ["Si", 0.625, 0.375, 0.2139], ["Si", 0.875, 0.125, 0.2139], ["Si", 0.625, 0.875, 0.2139], ["Si", 0.875, 0.625, 0.2139], ["Si", 0.0, 0.25, 0.1711], ["Si", 0.25, 0.0, 0.1711], ["Si", 0.0, 0.75, 0.1711], ["Si", 0.25, 0.5, 0.1711], ["Si", 0.5, 0.25, 0.1711], ["Si", 0.75, 0.0, 0.1711], ["Si", 0.5, 0.75, 0.1711], ["Si", 0.75, 0.5, 0.1711], ["Si", 0.125, 0.125, 0.1283], ["Si", 0.375, 0.375, 0.1283], ["Si", 0.125, 0.625, 0.1283], ["Si", 0.375, 0.875, 0.1283], ["Si", 0.625, 0.125, 0.1283], ["Si", 0.875, 0.375, 0.1283], ["Si", 0.625, 0.625, 0.1283], ["Si", 0.875, 0.875, 0.1283], ["Si", 0.9984, 0.0008, 0.082], ["Si", 0.2471, 0.253, 0.0845], ["Si", 0.9924, 0.5085, 0.0851], ["Si", 0.2518, 0.7495, 0.0849], ["Si", 0.4993, 0.0002, 0.0866], ["Si", 0.7559, 0.2436, 0.0846], ["Si", 0.5004, 0.5015, 0.0837], ["Si", 0.7507, 0.7499, 0.0821], ["Si", 0.1236, 0.3901, 0.0441], ["Si", 0.3676, 0.1163, 0.0438], ["Si", 0.118, 0.8616, 0.0407], ["Si", 0.3865, 0.6405, 0.0396], ["Si", 0.6199, 0.3599, 0.044], ["Si", 0.8841, 0.1329, 0.0351], ["Si", 0.6299, 0.8888, 0.0416], ["Si", 0.8668, 0.6195, 0.0351], ["Si", 0.9894, 0.2992, 0.9954], ["Si", 0.2555, 0.9772, 0.0011], ["Si", 0.0236, 0.7182, 0.9913], ["Si", 0.2404, 0.5272, 0.0021], ["Si", 0.5118, 0.2127, 0.0012], ["Si", 0.7333, 0.025, 0.9939], ["Si", 0.4899, 0.7994, 0.9945], ["Si", 0.7478, 0.461, 0.9967], ["O", 0.8684, 0.8805, 0.8739], ["Mg", 0.8644, 0.1559, 0.5481], ["Mg", 0.6168, 0.0654, 0.7159], ["Mg", 0.1591, 0.3657, 0.9062], ["Mg", 0.9074, 0.4297, 0.5135], ["O", 0.3232, 0.2437, 0.7344], ["O", 0.2322, 0.1956, 0.6565], ["Sc", 0.5235, 0.0284, 0.8351], ["O", 0.9382, 0.7907, 0.5411], ["Mg", 0.1022, 0.8731, 0.5488], ["O", 0.7635, 0.4099, 0.86], ["O", 0.4894, 0.5827, 0.8986], ["Mg", 0.6302, 0.6442, 0.5018], ["Mg", 0.6231, 0.136, 0.6072], ["O", 0.714, 0.2222, 0.4764], ["O", 0.3101, 0.4768, 0.96], ["Mg", 0.1363, 0.5968, 0.515], ["O", 0.8914, 0.111, 0.8247], ["O", 0.9847, 0.9948, 0.4732], ["Mg", 0.4778, 0.4253, 0.9415], ["O", 0.5448, 0.9916, 0.7675], ["O", 0.0875, 0.6829, 0.8435], ["Mg", 0.9065, 0.2773, 0.8523], ["Sc", 0.1413, 0.5016, 0.8283], ["Mg", 0.5999, 0.6204, 0.6157], ["Mg", 0.5169, 0.8072, 0.7856], ["O", 0.5236, 0.4784, 0.6836], ["Mg", 0.151, 0.126, 0.7108], ["Mg", 0.3314, 0.3139, 0.5088], ["O", 0.4018, 0.6726, 0.8187], ["Sc", 0.5058, 0.7598, 0.8911], ["Mg", 0.6199, 0.3042, 0.8496], ["O", 0.1451, 0.051, 0.7747], ["O", 0.5192, 0.0196, 0.474], ["O", 0.2217, 0.2128, 0.4691], ["O", 0.233, 0.9674, 0.5197], ["Mg", 0.3751, 0.073, 0.6515], ["O", 0.4414, 0.2583, 0.9598], ["Mg", 0.1168, 0.3576, 0.561], ["Mg", 0.6605, 0.876, 0.6432], ["O", 0.5299, 0.977, 0.6697], ["Mg", 0.8643, 0.1022, 0.6727], ["O", 0.7415, 0.2652, 0.578], ["Sc", 0.2569, 0.7829, 0.8341], ["Mg", 0.8133, 0.1465, 0.7727], ["Mg", 0.1138, 0.1215, 0.5109], ["O", 0.5967, 0.8504, 0.845], ["O", 0.5194, 0.0344, 0.566], ["Sc", 0.1349, 0.3583, 0.6577], ["O", 0.5378, 0.5347, 0.4672], ["Mg", 0.4338, 0.3059, 0.6875], ["Mg", 0.0883, 0.1347, 0.9238], ["Mg", 0.6691, 0.3695, 0.698], ["Sc", 0.3794, 0.0754, 0.7581], ["Sc", 0.8547, 0.6453, 0.572], ["O", 0.4573, 0.7172, 0.7325], ["Mg", 0.011, 0.9867, 0.8148], ["O", 0.4764, 0.2253, 0.6337], ["Mg", 0.8039, 0.8449, 0.7362], ["O", 0.7623, 0.6634, 0.888], ["O", 0.867, 0.3783, 0.4395], ["O", 0.7639, 0.0197, 0.6284], ["O", 0.7541, 0.0012, 0.5353], ["Mg", 0.891, 0.5398, 0.8681], ["O", 0.566, 0.2389, 0.7269], ["Mg", 0.428, 0.8389, 0.689], ["O", 0.2192, 0.7175, 0.5628], ["Sc", 0.858, 0.6289, 0.6702], ["O", 0.0269, 0.2834, 0.6136], ["Mg", 0.8542, 0.9157, 0.5862], ["O", 0.1441, 0.937, 0.8627], ["Mg", 0.4478, 0.3145, 0.7763], ["Mg", 0.3954, 0.2039, 0.9021], ["Mg", 0.42, 0.4887, 0.8466], ["O", 0.0725, 0.2892, 0.7149], ["O", 0.6226, 0.1235, 0.9835], ["Sc", 0.7719, 0.7714, 0.8289], ["O", 0.34, 0.9192, 0.8011], ["O", 0.2227, 0.7122, 0.4719], ["O", 0.7179, 0.7526, 0.684], ["O", 0.0059, 0.0272, 0.5686], ["O", 0.9894, 0.2687, 0.5229], ["O", 0.4061, 0.0278, 0.8839], ["O", 0.3176, 0.7723, 0.8963], ["Mg", 0.3362, 0.8277, 0.5056], ["O", 0.7425, 0.7706, 0.4727], ["Mg", 0.1975, 0.3754, 0.7477], ["O", 0.6586, 0.1322, 0.8545], ["O", 0.188, 0.0199, 0.9574], ["O", 0.4473, 0.7224, 0.6381], ["O", 0.4082, 0.168, 0.8126], ["O", 0.3681, 0.8872, 0.9797], ["O", 0.0107, 0.5276, 0.5618], ["Mg", 0.2855, 0.9382, 0.915], ["O", 0.9738, 0.7636, 0.9451], ["O", 0.9445, 0.7381, 0.6243], ["O", 0.6835, 0.7409, 0.7721], ["Mg", 0.6313, 0.3949, 0.5513], ["O", 0.4862, 0.7444, 0.5265], ["O", 0.2536, 0.4947, 0.8766], ["O", 0.7544, 0.5302, 0.5294], ["O", 0.1858, 0.7243, 0.6568], ["O", 0.1932, 0.7263, 0.7665], ["O", 0.2696, 0.9779, 0.6101], ["O", 0.4908, 0.2809, 0.5346], ["O", 0.2547, 0.4615, 0.6207], ["O", 0.7723, 0.9678, 0.9486], ["O", 0.0669, 0.5104, 0.7657], ["Mg", 0.0299, 0.8117, 0.8869], ["O", 0.3709, 0.8634, 0.4381], ["Mg", 0.6212, 0.6382, 0.7203], ["Sc", 0.1204, 0.1076, 0.6137], ["O", 0.0222, 0.4138, 0.864], ["Mg", 0.1098, 0.6094, 0.6112], ["Mg", 0.1193, 0.6154, 0.7043], ["Mg", 0.3779, 0.593, 0.5512], ["Mg", 0.7966, 0.799, 0.9284], ["Mg", 0.4001, 0.3421, 0.5917], ["O", 0.3738, 0.3681, 0.4397], ["Sc", 0.8065, 0.0537, 0.8843], ["Mg", 0.6618, 0.5197, 0.8984], ["O", 0.1415, 0.6254, 0.9775], ["Sc", 0.7461, 0.4717, 0.7895], ["O", 0.0348, 0.0246, 0.6673], ["O", 0.9254, 0.1669, 0.9029], ["O", 0.8364, 0.3222, 0.7762], ["Mg", 0.3426, 0.0605, 0.5587], ["O", 0.7742, 0.5355, 0.6222], ["O", 0.2364, 0.2112, 0.5592], ["Sc", 0.3386, 0.6052, 0.7606], ["O", 0.7916, 0.0309, 0.7255], ["Sc", 0.0003, 0.687, 0.7791], ["Mg", 0.2534, 0.0821, 0.8392], ["O", 0.8703, 0.3839, 0.9805], ["O", 0.6548, 0.48, 0.9572], ["O", 0.9129, 0.849, 0.79], ["O", 0.3025, 0.9736, 0.7079], ["O", 0.5065, 0.5009, 0.5813], ["Mg", 0.9213, 0.3821, 0.7226], ["O", 0.0818, 0.2874, 0.956], ["O", 0.267, 0.5093, 0.7094], ["Mg", 0.2121, 0.8967, 0.7533], ["O", 0.5686, 0.4249, 0.8028], ["Mg", 0.37, 0.563, 0.6603], ["O", 0.3049, 0.4417, 0.7943], ["Mg", 0.5994, 0.8834, 0.5486], ["Mg", 0.8544, 0.8945, 0.5016], ["Mg", 0.2961, 0.7985, 0.6134], ["O", 0.9726, 0.737, 0.7147], ["Mg", 0.0428, 0.8402, 0.6651], ["O", 0.2577, 0.4665, 0.5287], ["Mg", 0.5954, 0.1324, 0.5154], ["O", 0.0176, 0.5281, 0.4726], ["O", 0.7654, 0.5122, 0.7239], ["Mg", 0.3008, 0.6079, 0.9188], ["O", 0.0116, 0.5086, 0.668], ["O", 0.4869, 0.351, 0.8841], ["Mg", 0.851, 0.3563, 0.6208], ["O", 0.5654, 0.7794, 0.9506], ["O", 0.8161, 0.2833, 0.6769], ["O", 0.2167, 0.2034, 0.8855], ["O", 0.8601, 0.6067, 0.8119], ["O", 0.6967, 0.7751, 0.5881]]}, "structure_after_r2scan": {"lattice_angstrom": [[10.88, 0.0, 0.0], [0.0, 10.88, 0.0], [0.0, 0.0, 31.792]], "sites_fractional": [["Si", 0.9604, 0.9618, 0.4267], ["Si", 0.2701, 0.2671, 0.4278], ["Si", 0.9781, 0.4837, 0.4299], ["Si", 0.2674, 0.7623, 0.4288], ["Si", 0.4797, 0.9775, 0.4317], ["Si", 0.7682, 0.2708, 0.4351], ["Si", 0.4809, 0.477, 0.4302], ["Si", 0.7894, 0.7968, 0.426], ["Si", 0.1232, 0.3759, 0.3866], ["Si", 0.3764, 0.1214, 0.3862], ["Si", 0.1218, 0.8725, 0.3861], ["Si", 0.3751, 0.6201, 0.3852], ["Si", 0.6258, 0.3708, 0.3867], ["Si", 0.8713, 0.126, 0.3874], ["Si", 0.6254, 0.8782, 0.3858], ["Si", 0.8735, 0.6292, 0.3866], ["Si", 0.9994, 0.2484, 0.3441], ["Si", 0.248, 0.9995, 0.3437], ["Si", 0.0007, 0.7474, 0.3425], ["Si", 0.2473, 0.4994, 0.3428], ["Si", 0.5013, 0.2473, 0.3434], ["Si", 0.748, 0.0038, 0.3428], ["Si", 0.5016, 0.7487, 0.3438], ["Si", 0.7479, 0.5006, 0.3443], ["Si", 0.125, 0.125, 0.2994], ["Si", 0.375, 0.375, 0.2994], ["Si", 0.125, 0.625, 0.2994], ["Si", 0.375, 0.875, 0.2994], ["Si", 0.625, 0.125, 0.2994], ["Si", 0.875, 0.375, 0.2994], ["Si", 0.625, 0.625, 0.2994], ["Si", 0.875, 0.875, 0.2994], ["Si", 0.0, 0.0, 0.2567], ["Si", 0.25, 0.25, 0.2567], ["Si", 0.0, 0.5, 0.2567], ["Si", 0.25, 0.75, 0.2567], ["Si", 0.5, 0.0, 0.2567], ["Si", 0.75, 0.25, 0.2567], ["Si", 0.5, 0.5, 0.2567], ["Si", 0.75, 0.75, 0.2567], ["Si", 0.125, 0.375, 0.2139], ["Si", 0.375, 0.125, 0.2139], ["Si", 0.125, 0.875, 0.2139], ["Si", 0.375, 0.625, 0.2139], ["Si", 0.625, 0.375, 0.2139], ["Si", 0.875, 0.125, 0.2139], ["Si", 0.625, 0.875, 0.2139], ["Si", 0.875, 0.625, 0.2139], ["Si", 0.0, 0.25, 0.1711], ["Si", 0.25, 0.0, 0.1711], ["Si", 0.0, 0.75, 0.1711], ["Si", 0.25, 0.5, 0.1711], ["Si", 0.5, 0.25, 0.1711], ["Si", 0.75, 0.0, 0.1711], ["Si", 0.5, 0.75, 0.1711], ["Si", 0.75, 0.5, 0.1711], ["Si", 0.125, 0.125, 0.1283], ["Si", 0.375, 0.375, 0.1283], ["Si", 0.125, 0.625, 0.1283], ["Si", 0.375, 0.875, 0.1283], ["Si", 0.625, 0.125, 0.1283], ["Si", 0.875, 0.375, 0.1283], ["Si", 0.625, 0.625, 0.1283], ["Si", 0.875, 0.875, 0.1283], ["Si", 0.999, 0.0005, 0.0831], ["Si", 0.2483, 0.2516, 0.0858], ["Si", 0.9937, 0.5069, 0.0857], ["Si", 0.2525, 0.7491, 0.086], ["Si", 0.4993, 0.0004, 0.0872], ["Si", 0.7568, 0.2426, 0.0851], ["Si", 0.5018, 0.5002, 0.0847], ["Si", 0.7517, 0.7487, 0.0835], ["Si", 0.1266, 0.3869, 0.0459], ["Si", 0.3678, 0.1176, 0.0447], ["Si", 0.1188, 0.8626, 0.0425], ["Si", 0.389, 0.6394, 0.0417], ["Si", 0.6204, 0.36, 0.0451], ["Si", 0.886, 0.1308, 0.0361], ["Si", 0.6322, 0.887, 0.044], ["Si", 0.8665, 0.619, 0.0367], ["Si", 0.9939, 0.2947, 0.9977], ["Si", 0.2593, 0.9744, 0.0033], ["Si", 0.0242, 0.7183, 0.9952], ["Si", 0.2422, 0.5263, 0.0055], ["Si", 0.5135, 0.2129, 0.0025], ["Si", 0.7341, 0.0219, 0.9965], ["Si", 0.4933, 0.7958, 0.9982], ["Si", 0.7525, 0.4593, 0.9988], ["O", 0.8749, 0.874, 0.8783], ["Mg", 0.8728, 0.1596, 0.5503], ["Mg", 0.6384, 0.0587, 0.7168], ["Mg", 0.1695, 0.3619, 0.9099], ["Mg", 0.9132, 0.4332, 0.516], ["O", 0.321, 0.2522, 0.74], ["O", 0.2481, 0.206, 0.6607], ["Sc", 0.5343, 0.0242, 0.8376], ["O", 0.9476, 0.7955, 0.5441], ["Mg", 0.1121, 0.8766, 0.55], ["O", 0.7721, 0.4024, 0.8611], ["O", 0.4917, 0.5827, 0.903], ["Mg", 0.6372, 0.6472, 0.5033], ["Mg", 0.6351, 0.1382, 0.6097], ["O", 0.72, 0.2256, 0.4792], ["O", 0.3127, 0.4787, 0.9634], ["Mg", 0.1416, 0.5995, 0.5165], ["O", 0.9052, 0.1138, 0.8292], ["O", 0.9913, 0.9954, 0.4753], ["Mg", 0.4816, 0.4278, 0.9439], ["O", 0.5694, 0.9878, 0.7704], ["O", 0.1013, 0.6855, 0.8486], ["Mg", 0.9128, 0.2752, 0.8601], ["Sc", 0.1475, 0.5046, 0.8336], ["Mg", 0.6039, 0.6298, 0.6137], ["Mg", 0.5281, 0.8057, 0.7885], ["O", 0.5153, 0.469, 0.6926], ["Mg", 0.1689, 0.1354, 0.7161], ["Mg", 0.3374, 0.3191, 0.5106], ["O", 0.4081, 0.6756, 0.8226], ["Sc", 0.5142, 0.7583, 0.8939], ["Mg", 0.6271, 0.298, 0.8468], ["O", 0.1525, 0.0544, 0.7791], ["O", 0.525, 0.0208, 0.4764], ["O", 0.2266, 0.2156, 0.4723], ["O", 0.2439, 0.9718, 0.5228], ["Mg", 0.3919, 0.0736, 0.6532], ["O", 0.4447, 0.2591, 0.9609], ["Mg", 0.1231, 0.3619, 0.5646], ["Mg", 0.678, 0.8767, 0.6449], ["O", 0.5473, 0.9769, 0.6706], ["Mg", 0.8798, 0.1034, 0.6746], ["O", 0.7477, 0.2678, 0.5796], ["Sc", 0.2669, 0.7904, 0.8369], ["Mg", 0.8364, 0.1448, 0.775], ["Mg", 0.1212, 0.125, 0.5145], ["O", 0.6073, 0.8484, 0.8485], ["O", 0.5298, 0.0381, 0.5684], ["Sc", 0.1369, 0.3629, 0.6611], ["O", 0.5385, 0.5371, 0.4706], ["Mg", 0.4224, 0.302, 0.6885], ["Mg", 0.0973, 0.13, 0.9245], ["Mg", 0.6627, 0.3598, 0.702], ["Sc", 0.4187, 0.0941, 0.7572], ["Sc", 0.8622, 0.6489, 0.5747], ["O", 0.4613, 0.7213, 0.736], ["Mg", 0.0213, 0.9873, 0.817], ["O", 0.488, 0.228, 0.6357], ["Mg", 0.813, 0.8407, 0.7397], ["O", 0.7609, 0.6555, 0.8909], ["O", 0.8706, 0.3815, 0.4426], ["O", 0.7796, 0.0211, 0.6308], ["O", 0.7654, 0.0042, 0.5381], ["Mg", 0.8929, 0.5346, 0.8712], ["O", 0.5548, 0.2193, 0.7287], ["Mg", 0.4456, 0.8419, 0.6913], ["O", 0.2265, 0.7207, 0.5657], ["Sc", 0.8581, 0.6286, 0.6729], ["O", 0.0317, 0.2838, 0.6176], ["Mg", 0.8678, 0.9207, 0.5877], ["O", 0.1526, 0.9405, 0.8661], ["Mg", 0.4459, 0.3303, 0.7784], ["Mg", 0.4108, 0.2067, 0.9008], ["Mg", 0.4285, 0.4924, 0.8486], ["O", 0.0742, 0.2919, 0.7184], ["O", 0.6245, 0.1217, 0.9872], ["Sc", 0.7794, 0.7661, 0.832], ["O", 0.3584, 0.9303, 0.8063], ["O", 0.2289, 0.7173, 0.4752], ["O", 0.7213, 0.7548, 0.6882], ["O", 0.0204, 0.0327, 0.5711], ["O", 0.9973, 0.2735, 0.5264], ["O", 0.4229, 0.0289, 0.8877], ["O", 0.3261, 0.7756, 0.9001], ["Mg", 0.3477, 0.8339, 0.5072], ["O", 0.7489, 0.7734, 0.475], ["Mg", 0.197, 0.3845, 0.7512], ["O", 0.6681, 0.1289, 0.8589], ["O", 0.1935, 0.0158, 0.9596], ["O", 0.4529, 0.7211, 0.6416], ["O", 0.4301, 0.1765, 0.8154], ["O", 0.3732, 0.8848, 0.9851], ["O", 0.0174, 0.5316, 0.5645], ["Mg", 0.2928, 0.9449, 0.9148], ["O", 0.978, 0.762, 0.9488], ["O", 0.9459, 0.7412, 0.6277], ["O", 0.6907, 0.7267, 0.7763], ["Mg", 0.6358, 0.3977, 0.5534], ["O", 0.4946, 0.7472, 0.5296], ["O", 0.2651, 0.4881, 0.8803], ["O", 0.7592, 0.5335, 0.5322], ["O", 0.1871, 0.7284, 0.6587], ["O", 0.2021, 0.7446, 0.7724], ["O", 0.2825, 0.9826, 0.6134], ["O", 0.4964, 0.2838, 0.5364], ["O", 0.254, 0.4675, 0.6241], ["O", 0.7722, 0.9611, 0.952], ["O", 0.0829, 0.5212, 0.7719], ["Mg", 0.0391, 0.8122, 0.8903], ["O", 0.3756, 0.8665, 0.4405], ["Mg", 0.6223, 0.6344, 0.7228], ["Sc", 0.1336, 0.1113, 0.6175], ["O", 0.0291, 0.4135, 0.87], ["Mg", 0.123, 0.6156, 0.6108], ["Mg", 0.1178, 0.618, 0.7046], ["Mg", 0.384, 0.5962, 0.5522], ["Mg", 0.801, 0.7924, 0.9305], ["Mg", 0.4048, 0.3399, 0.5931], ["O", 0.3766, 0.3707, 0.4428], ["Sc", 0.8135, 0.0479, 0.8871], ["Mg", 0.6607, 0.5048, 0.8982], ["O", 0.1394, 0.6227, 0.9838], ["Sc", 0.755, 0.4768, 0.7899], ["O", 0.0506, 0.0279, 0.6701], ["O", 0.9288, 0.161, 0.9093], ["O", 0.8319, 0.321, 0.7741], ["Mg", 0.3531, 0.0653, 0.5612], ["O", 0.7767, 0.5397, 0.6239], ["O", 0.2477, 0.218, 0.5637], ["Sc", 0.3369, 0.6131, 0.7632], ["O", 0.8118, 0.0291, 0.7282], ["Sc", 0.0131, 0.6933, 0.7828], ["Mg", 0.2634, 0.0866, 0.8368], ["O", 0.8754, 0.3809, 0.9839], ["O", 0.6615, 0.4783, 0.9591], ["O", 0.9167, 0.85, 0.7946], ["O", 0.3278, 0.9864, 0.7119], ["O", 0.5091, 0.5027, 0.5839], ["Mg", 0.9164, 0.3789, 0.7201], ["O", 0.089, 0.2811, 0.9592], ["O", 0.2654, 0.5175, 0.7125], ["Mg", 0.2385, 0.9116, 0.7575], ["O", 0.5769, 0.4302, 0.8039], ["Mg", 0.3751, 0.5619, 0.6635], ["O", 0.3121, 0.4492, 0.7978], ["Mg", 0.6097, 0.8881, 0.5504], ["Mg", 0.8616, 0.8956, 0.5036], ["Mg", 0.3032, 0.8022, 0.6167], ["O", 0.9762, 0.737, 0.7184], ["Mg", 0.0455, 0.8429, 0.6682], ["O", 0.263, 0.4703, 0.5313], ["Mg", 0.6012, 0.1367, 0.5174], ["O", 0.021, 0.5326, 0.4749], ["O", 0.765, 0.5104, 0.7242], ["Mg", 0.3096, 0.6086, 0.9201], ["O", 0.0057, 0.5036, 0.6741], ["O", 0.5091, 0.3564, 0.8865], ["Mg", 0.8513, 0.3578, 0.6231], ["O", 0.568, 0.7738, 0.9547], ["O", 0.8113, 0.2792, 0.6781], ["O", 0.228, 0.2013, 0.8873], ["O", 0.8744, 0.6052, 0.8156], ["O", 0.7045, 0.7785, 0.5901]]}, "definitions": "The barrier for holes is the channel's valence edge less the insulator's, and that for electrons is the insulator's conduction edge less the channel's. By our own rule, the glass's valence edge passes over one filled level for every 20 anions, which in oxides usually puts it 0.2 to 0.7 eV under the highest, and with nitrogen can put it further. Its conduction edge passes over up to as many empty levels that are spread over fewer than ten atoms.", "run_times": ["r²SCAN and HSE06 on the channel's crystal in our DFT code (8 atoms): 26 s on 16 vCPUs (Intel Xeon).", "melt, quench and vibrations of the glass with PET-MAD, 6 runs (126 atoms): 2,825 to 3,053 s each on 4 vCPUs (AMD EPYC).", "r²SCAN relaxation of the glass in our DFT code, 6 runs (126 atoms): 140 to 353 s each on 16 vCPUs (AMD EPYC, Intel Xeon).", "levels of the glass in our DFT code, once with HSE06 and twice with dielectric-dependent PBE0, 6 runs (126 atoms): 405 to 973 s each on 16 vCPUs (AMD EPYC, Intel Xeon).", "melt and quench of the insulator on the channel with PET-MAD, 10 runs (251 atoms): 584 to 1,481 s each on 16 vCPUs (AMD EPYC, Intel Xeon).", "r²SCAN relaxation of the stack in our DFT code, 10 runs (251 atoms): 152 to 411 s each on 16 vCPUs (AMD EPYC, Intel Xeon)."]}